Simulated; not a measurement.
{"formula": "NaBiP2S6", "space_group": "P1", "property": "relaxed structure and formation energy", "method": {"name": "r²SCAN", "program": "dft", "known_error": "On compounds other than oxides and halides in our tests, it missed measured formation enthalpies by 0.06 eV per atom and volumes by 1.6% on average. Its competing phases and elements may have used any of our builds. Put on one zero, their energies agreed within 0.13 meV per atom in nine of ten, but about one magnetic run in fifty ended in another state."}, "notes": ["A learned potential took the relaxation's first steps, and DFT finished it. No distortion of lower symmetry was looked for, except any that an order of spins or orbitals brings, so the crystal may be unstable against one.", "The values with spin–orbit coupling rest on a further run, with no atom moved. All the others leave it out. In our tests on four compounds of Pb, formation energies lay 0.12 eV per atom below measured enthalpies on average without the coupling, and 0.03 below with it.", "The hull is built from a list of measured and predicted phases of these elements, in the same method. Most of those were relaxed by a learned potential and then loosely by DFT, which in a few left the potential's cell as it was.", "Without spin–orbit coupling, which lowers free atoms of Tl, Pb, Bi and Po, the cohesive energy is too high.", "A label such as Na1 counts that element's sites, in the structure's order.", "The formation energy is relative to bcc Na, rhombohedral Bi, black P (measured enthalpies usually start from red P or else from white P, which lies higher) and orthorhombic S₈.", "Our list of phases has no other structure of this formula, so none was compared.", "Without spin–orbit coupling, the gap in r²SCAN of a compound of Pb, Bi or Po can be far wider than the real one, as it is in PbTe and Bi₂Te₃.", "With spin–orbit coupling a gap in r²SCAN is usually too narrow, so it needn't be nearer the real one than the gap without."], "values": {"formation_energy_eV_per_atom": -0.579, "energy_above_hull_meV_per_atom": 0, "cohesive_energy_eV_per_atom": 3.36, "band_gap_eV": 2.07, "gap_is_direct": false, "least_direct_gap_eV": 2.18, "density_g_per_cm3": 3.55, "volume_Å3_per_atom": 22.78, "magnetic_order": "none", "formation_energy_with_spin_orbit_eV_per_atom": -0.544, "band_gap_with_spin_orbit_eV": 1.63, "least_direct_gap_with_spin_orbit_eV": 1.74, "dimensions_of_bonding": 3, "is_polar": true, "nearest_neighbours_Å": {"P–S": 2.0, "Bi–S": 2.77, "Na–S": 2.87}, "neighbours": {"Na1 and Na2": "8 S at 2.87 to 3.42 Å [1 more S at 3.92 to 3.93 Å]", "Bi1": "7 S at 2.77 to 3.36 Å [1 more S at 3.60 Å]", "Bi2": "6 S at 2.81 to 3.01 Å [2 more S at 3.45 Å]", "P1, P2, P3 and P4": "3 S at 2.00 to 2.05 Å and 1 P at 2.23 Å", "S1, S4, S6, S7, S9 and S12": "1 P at 2.00 to 2.04 Å, 1 Bi at 2.81 to 3.01 Å and 1 Na at 2.87 to 3.05 Å", "S2 and S11": "1 P at 2.01 to 2.05 Å, 1 Bi at 2.77 to 3.01 Å and 2 Na (1 at 2.90 to 2.92 and 1 at 3.31 to 3.42 Å)", "S3 and S10": "1 P at 2.01 to 2.03 Å, 1 Bi at 2.83 to 2.99 Å and 2 Na at 3.05 to 3.32 Å", "S5": "1 P at 2.04 Å, 2 Bi at 2.87 and 3.36 Å and 1 Na at 2.96 Å", "S8": "1 P at 2.04 Å, 1 Bi at 2.83 Å (P–S–Bi 90°) and 1 Na at 3.27 Å"}, "shortest_distances_of_other_pairs_Å": {"Bi–P": 3.29, "Na–P": 3.62}, "lowest_mixture_of_other_formulas": [{"formula": "Bi4(P2S6)3", "space_group": "P2_1/c", "share_of_atoms": 0.7, "formation_energy_eV_per_atom": -0.368, "structure_is_by_analogy": true}, {"formula": "Na4P2S6", "space_group": "C2/m", "share_of_atoms": 0.3, "formation_energy_eV_per_atom": -1.012, "structure_is_from": "the Materials Project"}], "energy_above_that_mixture_meV_per_atom": -18}, "structure": {"cell": {"a": 6.592, "b": 7.326, "c": 9.441, "alpha": 91.27, "beta": 92.1, "gamma": 90.15}, "sites": [["Na", "1a", 0, 0, 0], ["Na", "1a", 0.083, 0.2262, 0.5101], ["Bi", "1a", 0.4931, 0.7459, 0.4743], ["Bi", "1a", 0.5688, 0.4684, 0.9778], ["P", "1a", 0.0981, 0.4983, 0.1882], ["P", "1a", 0.4792, 0.9852, 0.8183], ["P", "1a", 0.6091, 0.2081, 0.6917], ["P", "1a", 0.9671, 0.717, 0.3248], ["S", "1a", 0.1614, 0.6127, 0.0015], ["S", "1a", 0.1835, 0.9185, 0.3238], ["S", "1a", 0.2343, 0.895, 0.7037], ["S", "1a", 0.3498, 0.4171, 0.3012], ["S", "1a", 0.3957, 0.4087, 0.6976], ["S", "1a", 0.4176, 0.113, 0.0065], ["S", "1a", 0.6607, 0.1021, 0.4969], ["S", "1a", 0.7067, 0.8047, 0.2246], ["S", "1a", 0.7037, 0.7982, 0.8302], ["S", "1a", 0.8579, 0.3017, 0.8033], ["S", "1a", 0.8792, 0.3055, 0.1786], ["S", "1a", 0.9127, 0.6093, 0.513]], "relaxed_in": "r²SCAN", "before_relaxation": {"source": "a guess, made by putting other elements into another crystal's structure, and relaxing or resizing it with learned potentials", "space_group": "P1", "cell": {"a": 6.617, "b": 7.323, "c": 9.46, "alpha": 91.44, "beta": 92.31, "gamma": 90.1}, "sites": [["Na", "1a", 0, 0, 0], ["Na", "1a", 0.0725, 0.234, 0.5104], ["Bi", "1a", 0.4812, 0.7447, 0.4707], ["Bi", "1a", 0.5684, 0.4687, 0.974], ["P", "1a", 0.0932, 0.5001, 0.1897], ["P", "1a", 0.4767, 0.9824, 0.8193], ["P", "1a", 0.6046, 0.205, 0.6905], ["P", "1a", 0.9555, 0.7198, 0.3245], ["S", "1a", 0.1621, 0.6127, 0.0042], ["S", "1a", 0.1709, 0.9219, 0.3248], ["S", "1a", 0.2319, 0.8905, 0.7063], ["S", "1a", 0.3404, 0.4185, 0.3069], ["S", "1a", 0.3935, 0.4081, 0.6978], ["S", "1a", 0.4163, 0.1145, 0.0056], ["S", "1a", 0.6517, 0.1013, 0.4956], ["S", "1a", 0.6961, 0.8053, 0.2231], ["S", "1a", 0.7027, 0.7969, 0.8325], ["S", "1a", 0.8553, 0.2976, 0.8002], ["S", "1a", 0.8751, 0.3072, 0.1775], ["S", "1a", 0.9014, 0.6125, 0.5121]]}}, "notes_on_the_results": {"notes": ["Through its 8 S, Na1 shares edges with 2 Na, 1 Bi and 2 P, and corners with 6 Bi and 4 P. Through its 8 S, Na2 shares edges with 2 Na, 2 Bi and 2 P, and corners with 5 Bi and 4 P. Through its 7 S, Bi1 shares edges with 2 Na and 1 P, and corners with 5 Na, 1 Bi and 5 P. Through its 6 S, Bi2 shares edges with 1 Na and 1 P, and corners with 6 Na, 1 Bi (Bi–S–Bi 114°) and 4 P. Through their 3 S, P1 and P2 each share an edge with 1 Na, and corners with 2 Na and 3 Bi. Through its 3 S, P3 shares edges with 1 Na and 1 Bi, and corners with 2 Na and 2 Bi. Through its 3 S, P4 shares edges with 1 Na and 1 Bi, and corners with 2 Na and 1 Bi.", "The relaxed crystal is itself among the listed phases, one built by analogy with a form of AgBiP₂S₆.", "No moments survive from a start with parallel spins.", "The band gap is indirect, from a point near k = (−0.22, 0.01, 0.23) to the zone-boundary point k = (0.5, 0, 0). The least direct gap lies at the zone-boundary point k = (0.5, 0, 0). Here k is in the reciprocal axes of the conventional cell."]}, "run_times": {"relaxation_and_ground_state": ["The learned potential PET-MAD, first guess at the structure, which DFT may not use (20 atoms): 11 s on 4 vCPUs (AMD EPYC).", "r²SCAN single point, 2 runs (20 atoms): 16 s (90 k-points) and 17 s (24 k-points, spin-polarised) on 16 vCPUs (Intel Xeon).", "r²SCAN single point (20 atoms, 18 k-points): 21 s on 4 vCPUs (Intel Xeon).", "r²SCAN relaxation (20 atoms, 24 k-points, 7 steps): 20 s on 16 vCPUs (Intel Xeon).", "r²SCAN single point with band energies, 3 runs (20 atoms, 24 k-points): from 17 s (bands at 15 k-points) to 36 s (bands at 108 k-points) on 16 vCPUs, summing to 78 s.", "r²SCAN+SOC single point with band energies, 2 runs (20 atoms, 18 k-points): 24 s (bands at 14 k-points) and 28 s (with a search for the band edges over many further k-points) on 16 vCPUs (Intel Xeon).", "Together these used 51 vCPU-minutes."]}}